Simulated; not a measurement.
{"material": "Sr₀.₅Ca₀.₅Zr₀.₇₅Ti₀.₂₅O₃/Ba₀.₅Sr₀.₅TiO₃ on Sr₀.₅Ca₀.₅Zr₀.₇₅Ti₀.₂₅O₃(001)", "family": "junctions of perovskite oxides", "design": {"substrate": "Sr0.5Ca0.5Zr0.75Ti0.25O3", "face": "001", "first": "Sr0.5Ca0.5Zr0.75Ti0.25O3", "second": "Ba0.5Sr0.5TiO3"}, "junction": "Sr₀.₅Ca₀.₅Zr₀.₇₅Ti₀.₂₅O₃/Ba₀.₅Sr₀.₅TiO₃ on Sr₀.₅Ca₀.₅Zr₀.₇₅Ti₀.₂₅O₃(001)", "structure": "perovskite", "substrate": "Sr₀.₅Ca₀.₅Zr₀.₇₅Ti₀.₂₅O₃", "face": "(001)", "method": {"program": "dft", "version": "0.2.0 for most permittivities and relaxations of superlattices", "settings": "PAW at 520 eV. Each layer is relaxed in r²SCAN as a strained bulk crystal. Its band edges are those of a dielectric-dependent hybrid, which is PBE0 with its share of exact exchange set once to the inverse of the layer's electronic permittivity in r²SCAN. r²SCAN adds the shifts from a finer k-mesh and from spin–orbit coupling. The potentials at the atoms of an r²SCAN superlattice line up the two layers, whose middles are held while the interfaces relax, and the barriers are the mean of its two interfaces'."}, "check_against_measurements": {"summary": "The barrier for holes was compared with five measured junctions (Schafranek et al., 2011; Treske et al., 2015; Baniecki et al., 2017; Kim et al., 2019; Hoffmann et al., 2026), which are too few for a verdict. Two of the five are photoemission values that their authors think 0.3 and 0.4 eV too small, and two more junctions were left out since laboratories disagree. Its mean error was 0.58 eV in a value, more than the measured values' mean size of 0.34 eV, and 0.43 eV in a change between two junctions, which beats predicting no change (0.73 eV) only through one of the five. Two barriers calculated as 1.1 eV were measured as 0.16 and 0.30 eV, and one calculated as −0.54 eV as 0.15 eV. HSE06, which hadn't been chosen beforehand, did better on the same five, with 0.37 eV in a value and 0.16 eV in a change. The barrier for electrons did worse than predicting no change, with a mean error of 1.2 eV on six junctions, whose values were derived from valence offsets and gaps, or from tunnelling fits that their authors call underestimates (Kim et al., 2017 and 2019; Cho et al., 2021). Alloys and the gaps are unchecked.", "properties": {"barrier for holes": {"bar": "missed, with too few cases, an error in a change of 0.43 eV, against a bar of 0.35 and 0.73 for predicting no change, and an error in a value of 0.58 eV, against a bar of 0.17", "least_change_taken_as_resolved": "0.75 eV"}}, "failed": {"barrier for electrons": "an error in a change of 0.83 eV, against a bar of 0.13 and 0.27 for predicting no change"}}, "warnings": "An alloy is one small ordered cell, the interfaces are undoped, and the atoms don't vibrate. Whether a layer could be grown, or would relax its strain, separate or take another structure, is untested. Each bulk layer keeps a centre of inversion, so a ferroelectric is calculated unpolarised. The superlattice's free planes can polarise. In five junctions with a titanate, barring their moves in the plane changed the r²SCAN line-up by up to 0.05 eV. Relaxed in the DFT code's r²SCAN, eleven alloys' lattice constants lay from 0.1% below to 0.8% above the interpolated ones, so an alloy's strains can be out by that much. Two B cations in equal amounts are in rock-salt order, whose gap may be far from a random alloy's. The layers share an AO plane at one interface and a BO₂ plane at the other, and the barriers are the mean of the two. Those planes leave no charge even where the cations' valences differ, so any electron gas is left out.", "definitions": "The barrier for electrons is the second layer's conduction edge less the first's, and that for holes is the first's valence edge less the second's. Of the four methods, the last is the result, and the only one that the check against measurements speaks of. The substrate only sets the lattice in the plane. Strain is positive under tension, against a lattice that in an alloy is interpolated linearly between calculated ones.", "barriers_from_the_first_layer_into_the_second_eV": {"r²SCAN": {"electrons": -0.775, "holes": -0.373}, "HSE06": {"electrons": -0.832, "holes": -0.391}, "dielectric-dependent hybrid": {"electrons": -0.994, "holes": -0.68}, "that hybrid with spin–orbit coupling": {"electrons": -0.997, "holes": -0.684}}, "calculated_alignment": "straddling (type I)", "layers": [{"material": "Sr₀.₅Ca₀.₅Zr₀.₇₅Ti₀.₂₅O₃", "is_an_ordered_model_of_an_alloy": true, "strains_along_the_cell_vectors_in_the_plane_percent": [0.0, 0.0], "principal_strains_in_the_plane_percent": [0.0, 0.0], "strain_along_the_growth_percent": 0.51, "mean_bonds_A": {"Zr–O": 2.093, "Ti–O": 1.989}, "mean_B_O_B_angles_degrees": {"in the plane": 152.8, "across the plane": 153.7}, "electronic_permittivity_r2scan": 4.55, "share_of_exact_exchange": 0.22, "orbitals_of_the_edges_r2scan": {"valence": {"O 2p": 0.987}, "conduction": {"O 2p": 0.024, "Zr 4d": 0.254, "Ti 3d": 0.717}}, "gap_eV": {"r²SCAN": 3.267, "HSE06": 4.407, "dielectric-dependent hybrid": 4.876, "that hybrid with spin–orbit coupling": 4.876}, "structure_before_relaxing_A": {"symbols": ["O", "O", "O", "O", "O", "O", "O", "O", "O", "O", "O", "O", "Zr", "Zr", "Zr", "Ti", "Sr", "Ca", "Sr", "Ca"], "cell": [[5.672, 0.0, 0.0], [0.0, 5.672, 0.0], [0.0, 0.0, 8.021]], "positions": [[1.2762, 1.5598, -0.200535], [4.1122, 1.2762, 0.200535], [1.5598, 4.3958, -0.200535], [4.3958, 4.1122, 0.200535], [0.283585, 0.0, 2.00525], [2.552415, 2.836, 2.00525], [1.2762, 1.5598, 4.211035], [4.1122, 1.2762, 3.809965], [1.5598, 4.3958, 4.211035], [4.3958, 4.1122, 3.809965], [-0.283585, 0.0, 6.01575], [3.119585, 2.836, 6.01575], [0.0, 0.0, 0.0], [2.836, 2.836, 0.0], [0.0, 0.0, 4.0105], [2.836, 2.836, 4.0105], [2.836, 0.0, 2.00525], [0.0, 2.836, 2.00525], [2.836, 0.0, 6.01575], [0.0, 2.836, 6.01575]]}, "structure_after_relaxing_A": {"symbols": ["O", "O", "O", "O", "O", "O", "O", "O", "O", "O", "O", "O", "Zr", "Zr", "Zr", "Ti", "Sr", "Ca", "Sr", "Ca"], "cell": [[5.672, 0.0, 0.0], [0.0, 5.672, 0.0], [-0.022793, 0.040037, 8.061712]], "positions": [[1.08457, 1.771667, 7.605783], [3.933282, 1.102019, 0.202466], [1.715925, 4.610018, 7.859246], [4.564637, 3.94037, 0.455929], [0.383623, 0.299228, 2.024839], [2.373722, 2.831406, 2.09064], [1.241926, 1.688382, 4.406814], [4.013744, 1.296723, 3.818591], [1.635463, 4.415314, 4.243121], [4.407281, 4.023655, 3.654898], [5.265584, -0.259191, 6.036873], [3.275485, 2.880631, 5.971072], [-0.0, 0.0, -0.0], [2.836, 2.836, -0.0], [-0.011396, 0.020019, 4.030856], [2.824604, 2.856019, 4.030856], [2.862238, -0.167984, 2.059979], [-0.007646, 2.679457, 2.117015], [2.786969, 0.208021, 6.001733], [-0.015147, 3.03258, 5.944697]]}}, {"material": "Ba₀.₅Sr₀.₅TiO₃", "is_an_ordered_model_of_an_alloy": true, "strains_along_the_cell_vectors_in_the_plane_percent": [1.54, 1.54], "principal_strains_in_the_plane_percent": [1.54, 1.54], "strain_along_the_growth_percent": -1.01, "mean_bonds_A": {"Ti–O": 1.989}, "mean_B_O_B_angles_degrees": {"in the plane": 178.2, "across the plane": 179.9}, "electronic_permittivity_r2scan": 5.88, "share_of_exact_exchange": 0.17, "orbitals_of_the_edges_r2scan": {"valence": {"O 2p": 0.999}, "conduction": {"Ti 3d": 0.999}}, "gap_eV": {"r²SCAN": 2.119, "HSE06": 3.184, "dielectric-dependent hybrid": 3.203, "that hybrid with spin–orbit coupling": 3.195}, "structure_before_relaxing_A": {"symbols": ["O", "O", "O", "O", "O", "O", "O", "O", "O", "O", "O", "O", "Ti", "Ti", "Ti", "Ti", "Ba", "Sr", "Ba", "Sr"], "cell": [[5.672, 0.0, 0.0], [0.0, 5.672, 0.0], [0.0, 0.0, 7.827912]], "positions": [[1.2762, 1.5598, -0.195693], [4.1122, 1.2762, 0.195693], [1.5598, 4.3958, -0.195693], [4.3958, 4.1122, 0.195693], [0.283607, 0.0, 1.956978], [2.552393, 2.836, 1.956978], [1.2762, 1.5598, 4.109649], [4.1122, 1.2762, 3.718263], [1.5598, 4.3958, 4.109649], [4.3958, 4.1122, 3.718263], [-0.283607, 0.0, 5.870934], [3.119607, 2.836, 5.870934], [0.0, 0.0, 0.0], [2.836, 2.836, 0.0], [0.0, 0.0, 3.913956], [2.836, 2.836, 3.913956], [2.836, 0.0, 1.956978], [0.0, 2.836, 1.956978], [2.836, 0.0, 5.870934], [0.0, 2.836, 5.870934]]}, "structure_after_relaxing_A": {"symbols": ["O", "O", "O", "O", "O", "O", "O", "O", "O", "O", "O", "O", "Ti", "Ti", "Ti", "Ti", "Ba", "Sr", "Ba", "Sr"], "cell": [[5.672, 0.0, 0.0], [0.0, 5.672, 0.0], [0.0, 0.0, 7.820221]], "positions": [[1.395654, 1.440349, 7.818947], [4.276776, 1.440745, 0.001678], [1.395224, 4.231255, 7.818543], [4.276346, 4.231651, 0.001274], [0.002027, 5.5e-05, 1.955055], [2.833456, 2.836187, 1.955055], [1.395654, 1.440349, 3.911384], [4.276776, 1.440745, 3.908432], [1.395224, 4.231255, 3.911788], [4.276346, 4.231651, 3.908836], [5.669973, -5.5e-05, 5.865166], [2.838544, 2.835813, 5.865166], [-0.0, 0.0, 0.0], [2.836, 2.836, 0.0], [-0.0, 0.0, 3.91011], [2.836, 2.836, 3.91011], [2.83607, 1.3e-05, 1.955055], [0.000543, 2.836367, 1.955055], [2.83593, -1.3e-05, 5.865166], [-0.000543, 2.835633, 5.865166]]}}], "superlattice": {"thicknesses_A": {"Ba₀.₅Sr₀.₅TiO₃": 21.5, "Sr₀.₅Ca₀.₅Zr₀.₇₅Ti₀.₂₅O₃": 26.2}, "atoms_held": [1, 3, 6, 8, 11, 14, 17, 20, 23, 26, 29, 31, 34, 36, 39, 42, 45, 48, 51, 53, 56, 59, 63, 66, 70, 73, 76, 79, 82, 85, 89, 92, 95, 98, 102, 105, 108, 111, 115, 118], "structure_before_relaxing_A": {"symbols": ["O", "O", "O", "O", "O", "O", "O", "O", "O", "O", "O", "O", "O", "O", "O", "O", "O", "O", "O", "O", "O", "O", "O", "O", "O", "O", "O", "O", "O", "O", "O", "O", "O", "Ti", "Ti", "Ti", "Ti", "Ti", "Ti", "Ti", "Ti", "Ti", "Ti", "Ti", "Ba", "Ba", "Ba", "Sr", "Sr", "Sr", "Ba", "Ba", "Sr", "Sr", "Sr", "O", "O", "O", "O", "O", "O", "O", "O", "O", "O", "O", "O", "O", "O", "O", "O", "O", "O", "O", "O", "O", "O", "O", "O", "O", "O", "O", "O", "O", "O", "O", "O", "O", "O", "O", "O", "O", "O", "O", "Zr", "Zr", "Zr", "Zr", "Zr", "Zr", "Zr", "Zr", "Zr", "Zr", "Ti", "Ti", "Ti", "Sr", "Sr", "Sr", "Ca", "Ca", "Ca", "Sr", "Sr", "Sr", "Sr", "Ca", "Ca", "Ca"], "cell": [[5.672, 0.0, 0.0], [0.0, 5.672, 0.0], [-0.074077, 0.13012, 47.706172]], "positions": [[1.321577, 1.570469, 47.704898], [1.395654, 1.440349, 7.818947], [1.395654, 1.440349, 15.639168], [4.276776, 1.440745, 7.821899], [4.276776, 1.440745, 15.64212], [1.321147, 4.361375, 47.704494], [1.395224, 4.231255, 7.818543], [1.395224, 4.231255, 15.638764], [4.276346, 4.231651, 7.821495], [4.276346, 4.231651, 15.641716], [0.002027, 5.672055, 1.955055], [0.002027, 5.672055, 9.775276], [0.002027, 5.672055, 17.595497], [2.833456, 2.836187, 1.955055], [2.833456, 2.836187, 9.775276], [2.833456, 2.836187, 17.595497], [1.395654, 1.440349, 3.911384], [1.395654, 1.440349, 11.731605], [1.395654, 1.440349, 19.551826], [4.276776, 1.440745, 3.908432], [4.276776, 1.440745, 11.728653], [4.276776, 1.440745, 19.548874], [1.395224, 4.231255, 3.911788], [1.395224, 4.231255, 11.732009], [1.395224, 4.231255, 19.55223], [4.276346, 4.231651, 3.908836], [4.276346, 4.231651, 11.729057], [4.276346, 4.231651, 19.549278], [-0.002027, 5.671945, 5.865166], [-0.002027, 5.671945, 13.685387], [2.838544, 2.835813, 5.865166], [2.838544, 2.835813, 13.685387], [2.838544, 2.835813, 21.505608], [0.0, -0.0, 0.0], [0.0, 5.672, 7.820221], [0.0, 5.672, 15.640442], [2.836, 2.836, 7.820221], [2.836, 2.836, 15.640442], [0.0, 5.672, 3.91011], [0.0, 5.672, 11.730331], [0.0, 5.672, 19.550552], [2.836, 2.836, 3.91011], [2.836, 2.836, 11.730331], [2.836, 2.836, 19.550552], [2.83607, 5.672013, 1.955055], [2.83607, 5.672013, 9.775276], [2.83607, 5.672013, 17.595497], [0.000543, 2.836367, 1.955055], [0.000543, 2.836367, 9.775276], [0.000543, 2.836367, 17.595497], [2.83593, 5.671987, 5.865166], [2.83593, 5.671987, 13.685387], [-0.000543, 2.835633, 5.865166], [-0.000543, 2.835633, 13.685387], [-0.000543, 2.835633, 21.505608], [1.101665, 1.741639, 23.065107], [1.078872, 1.781676, 31.126819], [1.056079, 1.821713, 39.188531], [3.927584, 1.112028, 23.723502], [3.904791, 1.152065, 31.785214], [3.881998, 1.192102, 39.846926], [3.933282, 1.102019, 0.202466], [1.73302, 4.57999, 23.31857], [1.710227, 4.620027, 31.380282], [1.687434, 4.660064, 39.441994], [4.558939, 3.950379, 23.976965], [4.536146, 3.990416, 32.038677], [4.513353, 4.030453, 40.100389], [4.564637, 3.94037, 0.455929], [0.377925, 0.309237, 25.545875], [0.355132, 0.349274, 33.607587], [0.332339, 0.389311, 41.669299], [2.368024, 2.841415, 25.611676], [2.345231, 2.881452, 33.673388], [2.322438, 2.921489, 41.7351], [1.236228, 1.698391, 27.92785], [1.213435, 1.738428, 35.989562], [1.190642, 1.778465, 44.051274], [4.008046, 1.306732, 27.339627], [3.985253, 1.346769, 35.401339], [3.96246, 1.386806, 43.463051], [1.629765, 4.425323, 27.764157], [1.606972, 4.46536, 35.825869], [1.584179, 4.505397, 43.887581], [4.401583, 4.033664, 27.175934], [4.37879, 4.073701, 35.237646], [4.355997, 4.113738, 43.299358], [5.282679, 5.382781, 21.496197], [5.259886, 5.422818, 29.557909], [5.237093, 5.462855, 37.619621], [5.2143, 5.502892, 45.681333], [3.269787, 2.89064, 29.492108], [3.246994, 2.930677, 37.55382], [3.224201, 2.970714, 45.615532], [-0.005698, 5.682009, 23.521036], [-0.028491, 5.722046, 31.582748], [-0.051284, 5.762083, 39.64446], [2.830302, 2.846009, 23.521036], [2.807509, 2.886046, 31.582748], [2.784716, 2.926083, 39.64446], [2.836, 2.836, 0.0], [-0.017094, 5.702028, 27.551892], [-0.039887, 5.742065, 35.613604], [-0.06268, 5.782102, 43.675316], [2.818906, 2.866028, 27.551892], [2.796113, 2.906065, 35.613604], [2.77332, 2.946102, 43.675316], [2.85654, 5.514025, 25.581015], [2.833747, 5.554062, 33.642727], [2.810954, 5.594099, 41.704439], [-0.013344, 2.689466, 25.638051], [-0.036137, 2.729503, 33.699763], [-0.05893, 2.76954, 41.761475], [2.804064, 0.177993, 21.461057], [2.781271, 0.21803, 29.522769], [2.758478, 0.258067, 37.584481], [2.735685, 0.298104, 45.646193], [-0.020845, 3.042589, 29.465733], [-0.043638, 3.082626, 37.527445], [-0.066431, 3.122663, 45.589157]]}, "structure_after_relaxing_A": {"symbols": ["O", "O", "O", "O", "O", "O", "O", "O", "O", "O", "O", "O", "O", "O", "O", "O", "O", "O", "O", "O", "O", "O", "O", "O", "O", "O", "O", "O", "O", "O", "O", "O", "O", "Ti", "Ti", "Ti", "Ti", "Ti", "Ti", "Ti", "Ti", "Ti", "Ti", "Ti", "Ba", "Ba", "Ba", "Sr", "Sr", "Sr", "Ba", "Ba", "Sr", "Sr", "Sr", "O", "O", "O", "O", "O", "O", "O", "O", "O", "O", "O", "O", "O", "O", "O", "O", "O", "O", "O", "O", "O", "O", "O", "O", "O", "O", "O", "O", "O", "O", "O", "O", "O", "O", "O", "O", "O", "O", "O", "Zr", "Zr", "Zr", "Zr", "Zr", "Zr", "Zr", "Zr", "Zr", "Zr", "Ti", "Ti", "Ti", "Sr", "Sr", "Sr", "Ca", "Ca", "Ca", "Sr", "Sr", "Sr", "Sr", "Ca", "Ca", "Ca"], "cell": [[5.672, 0.0, 0.0], [0.0, 5.672, 0.0], [-0.074077, 0.13012, 47.706172]], "positions": [[1.150278, 1.644673, 47.376133], [1.395654, 1.440349, 7.818947], [1.3359, 1.426754, 15.612802], [4.276776, 1.440745, 7.821899], [4.232575, 1.463736, 15.658279], [1.453646, 4.544447, 47.452451], [1.395224, 4.231255, 7.818543], [1.343777, 4.256185, 15.618928], [4.276346, 4.231651, 7.821495], [4.222204, 4.216596, 15.669283], [0.104699, 5.687599, 1.932406], [0.002027, 5.672055, 9.775276], [0.037232, 5.658328, 17.596789], [2.695571, 2.769338, 1.979536], [2.833456, 2.836187, 9.775276], [2.718473, 2.813585, 17.582419], [1.384822, 1.379567, 3.970076], [1.395654, 1.440349, 11.731605], [1.380447, 1.390224, 19.671856], [4.303985, 1.392077, 3.879389], [4.276776, 1.440745, 11.728653], [4.29392, 1.416866, 19.488831], [1.399519, 4.169597, 3.941215], [1.395224, 4.231255, 11.732009], [1.446172, 4.221153, 19.628131], [4.239309, 4.174684, 3.851984], [4.276346, 4.231651, 11.729057], [4.251452, 4.205561, 19.430858], [-0.022315, 5.624353, 5.866977], [-0.002027, 5.671945, 13.685387], [2.861916, 2.820296, 5.873655], [2.838544, 2.835813, 13.685387], [3.048317, 2.832086, 21.470573], [-0.029754, 0.013343, -0.088679], [0.0, 5.672, 7.820221], [0.10739, 5.697235, 15.63658], [2.836, 2.836, 7.820221], [2.944273, 2.854159, 15.65092], [0.016427, 5.797142, 3.893615], [0.0, 5.672, 11.730331], [-0.010573, 5.817621, 19.545026], [2.821818, 2.937468, 3.914535], [2.836, 2.836, 11.730331], [2.869183, 2.985995, 19.561688], [2.845109, 5.672504, 1.955852], [2.83607, 5.672013, 9.775276], [2.852365, 5.716433, 17.58873], [0.017912, 2.874307, 2.015588], [0.000543, 2.836367, 9.775276], [0.060933, 2.910826, 17.562688], [2.841328, 5.69081, 5.87746], [2.83593, 5.671987, 13.685387], [-0.00713, 2.887223, 5.894164], [-0.000543, 2.835633, 13.685387], [-0.009847, 2.941228, 21.386926], [1.062965, 1.772281, 23.293678], [1.078872, 1.781676, 31.126819], [1.059919, 1.815959, 39.171674], [3.915991, 1.102676, 23.675658], [3.904791, 1.152065, 31.785214], [3.874429, 1.19018, 39.83252], [4.16628, 1.203239, -0.026377], [1.757512, 4.609031, 23.348767], [1.710227, 4.620027, 31.380282], [1.679285, 4.656401, 39.442324], [4.56766, 3.939576, 23.925809], [4.536146, 3.990416, 32.038677], [4.506428, 4.033756, 40.108468], [4.499104, 4.083241, 0.128203], [0.346564, 0.269232, 25.563019], [0.355132, 0.349274, 33.607587], [0.321733, 0.417251, 41.670746], [2.387335, 2.854099, 25.643947], [2.345231, 2.881452, 33.673388], [2.312849, 2.908428, 41.722263], [1.239527, 1.689248, 27.932183], [1.213435, 1.738428, 35.989562], [1.157251, 1.816056, 44.063116], [4.005188, 1.295491, 27.359277], [3.985253, 1.346769, 35.401339], [3.927219, 1.38163, 43.46247], [1.637823, 4.422144, 27.787984], [1.606972, 4.46536, 35.825869], [1.579862, 4.531423, 43.836467], [4.411662, 4.017547, 27.186489], [4.37879, 4.073701, 35.237646], [4.340617, 4.138697, 43.308183], [5.440264, 5.551875, 21.452266], [5.251737, 5.412562, 29.567259], [5.237093, 5.462855, 37.619621], [5.299963, 5.572203, 45.708183], [3.278912, 2.889165, 29.500928], [3.246994, 2.930677, 37.55382], [3.178085, 3.000287, 45.55923], [0.005687, 5.672745, 23.531835], [-0.028491, 5.722046, 31.582748], [-0.0542, 5.769134, 39.647192], [2.80409, 2.835187, 23.585318], [2.807509, 2.886046, 31.582748], [2.783372, 2.926021, 39.630755], [2.859139, 2.858896, -0.123521], [-0.013132, 5.700929, 27.569273], [-0.039887, 5.742065, 35.613604], [-0.070174, 5.782639, 43.676985], [2.841897, 2.874727, 27.580445], [2.796113, 2.906065, 35.613604], [2.736468, 2.927216, 43.634634], [2.855515, 5.527926, 25.592673], [2.833747, 5.554062, 33.642727], [2.806097, 5.593949, 41.69422], [0.014488, 2.672783, 25.613385], [-0.036137, 2.729503, 33.699763], [-0.072388, 2.789511, 41.792724], [2.836601, 0.123233, 21.423506], [2.783186, 0.220845, 29.532124], [2.758478, 0.258067, 37.584481], [2.738077, 0.235134, 45.636199], [-0.009564, 3.04151, 29.464451], [-0.043638, 3.082626, 37.527445], [-0.083901, 3.131789, 45.726261]]}}, "run_times": ["r²SCAN relaxation of a strained layer in the DFT code, 4 runs (20 atoms): 25 to 135 s each on 16 vCPUs (AMD EPYC, Intel Xeon).", "r²SCAN bands and permittivity of a strained layer in the DFT code, 2 runs (20 atoms): 67 to 107 s each on 16 vCPUs (AMD EPYC).", "r²SCAN, HSE06, dielectric-dependent hybrid and spin–orbit levels of a strained layer in the DFT code, 2 runs (20 atoms): 186 to 240 s each on 16 vCPUs (Intel Xeon).", "r²SCAN relaxation of the superlattice (120 atoms): 242 s on 16 vCPUs (AMD EPYC)."]}